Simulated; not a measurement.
{"formula": "SrCu3O4", "space_group": "Cmmm", "property": "refractive index and optical absorption", "method": {"name": "r²SCAN by independent particles, moved to HSE06's gap, without excitons, local fields, phonons or spin–orbit coupling", "program": "dft", "known_error": "We have no test on magnets, and in our tests on 54 other crystals with direct gaps over 1.2 eV, it missed the refractive index measured below the gap by 3% on average."}, "notes": ["The onsets share the error of HSE06's gap. In our tests on nine magnetic oxides of copper, HSE06's gap was always wider than the measured one, by 1.4 eV on average.", "The remaining notes are on the crystal's structure and ground state.", "r²SCAN can choose the wrong magnetic order, or give one to a crystal that really has none."], "caution": "Some of these results are doubtful; see the notes after them.", "values": {"refractive_index_at_long_wavelengths": 2.26, "electronic_permittivity": 5.1, "refractive_index_at_589_nm": 2.43, "refractive_index_at_589_nm_by_polarisation": {"along a": 2.75, "along b": 2.62, "along c": 1.82}, "birefringence_at_long_wavelengths": 0.705, "birefringence_at_589_nm": 0.932, "abbe_number": 8.5, "onset_of_direct_absorption_at_1_per_μm_eV": 3.36, "onset_above_band_gap_eV": 0.57, "onset_of_direct_absorption_at_10_per_μm_eV": 3.36, "direct_absorption_at_589_nm_per_μm": 0, "efficiency_of_an_ideal_solar_cell_0.5_μm_thick_by_direct_absorption_percent": 1.6}, "structure": {"cell": {"a": 5.468, "b": 10.918, "c": 3.559}, "sites": [["Sr", "2a", 0, 0, 0], ["Cu", "2c", 0.5, 0, 0.5], ["Cu", "4j", 0, 0.249, 0.5], ["O", "8q", 0.2525, 0.126, 0.5]], "relaxed_in": "r²SCAN", "starting_structure": "a calculated one, made by putting other elements into a structure from the Materials Project or the Crystallography Open Database and relaxing it with the learned potential PET-OMat"}, "ground_state": {"method": "r²SCAN", "program": "dft", "energy_above_hull_meV_per_atom": 27, "magnetic_order": "antiferromagnetic"}, "notes_on_the_results": {"notes": ["Every transition is moved up by 2.26 eV, which makes the least direct gap 3.36 eV, as in HSE06. The band gap in HSE06 is 2.79 eV, and without phonons nothing is absorbed between the two.", "The transition across r²SCAN's least direct gap is allowed: its Kane energy 2|p|²/m is 1.0 eV, as a mean over polarisations (3.1 along a, 0.00 along b and 0.00 along c). That is summed over the 2 transitions within about 0.03 eV of the lowest.", "Some polarisation reaches 1 per μm at 3.36 eV, and at 3.62 eV all of them do, a spread of 0.26 eV. By axis, it is first reached at 3.36 eV along a, 3.40 eV along b and 3.62 eV along c.", "Up to 10 eV, the mean ε₂, smoothed, has peaks of 6.1 at 3.5 eV, 12 at 4.1 eV, 2.7 at 6.4 eV and 4.0 at 7.5 eV.", "Sunlight (AM1.5G) offers 3.2 mA/cm² above the band gap of 2.79 eV, of which a film 500 nm thick on a mirror, with no reflection at its front, absorbs 0.7. With only the radiative loss of a perfect absorber with that gap, a film's efficiency would be 1.6%. That counts only direct absorption. With so indirect a gap a real film also absorbs with a phonon's help, as silicon does, and could be far more efficient. That is as uncertain as the absorption near the edge.", "The shift exceeds the gap that it corrects, so the strength of the absorption near the edge is uncertain. Where that absorption is strong, the index is uncertain too, even at long wavelengths. In a magnet one shift for all transitions is crude, and those within an ion's own shell, which colour many such crystals, are missing.", "The remaining notes are on the crystal's structure and ground state.", "Without a U, the gap in r²SCAN of a compound with moments on an open d shell can be several times too narrow."]}, "run_times": {"this_property": ["HSE06 single point with band energies (16 atoms, 45 k-points, bands at 4 k-points, spin-polarised): 2.6 min on 16 vCPUs (AMD EPYC).", "r²SCAN single point with independent-particle optics, 2 runs (16 atoms, 240 k-points, spin-polarised): 20 s (1 k-point for the optics, 31 empty bands) and 7.8 min (57 empty bands) on 16 vCPUs.", "Together these used 2.9 vCPU-hours."]}}